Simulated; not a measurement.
{"film": "CuAl2", "face": "θ-CuAl₂(101)", "precursor": "[Cu(iPr-amd)]2", "co_reactants": ["Al(C2H5)3"], "abbreviations": {"HiPr-amd": "N,N'-diisopropylacetamidine, C8H18N2", "iPr-amd": "N,N'-diisopropylacetamidinate, C8H17N2"}, "about": "A calculated cycle of thermal atomic layer deposition (ALD), in growth on one face of the film itself, so it says nothing of nucleation on another material. Its values are calculated, and use a measurement only where they say so. The precursor and the process may never have been tried, and volatility wasn't calculated. * marks an adsorbed species, (g) a gas and (s) a solid. Formulas show which atoms are joined, and no multiple bonds.", "caveat": "In rev-vdW-DF2's tests of this slab with Cl, CO and an adatom, a finer k-mesh than the energies' moved an energy of adsorption by up to 0.03 eV (2.5%), a wider cell (where the site was the same) by 0.01 eV (1.1%), and more held layers by 0.11 eV (10.4%), where the percentages are of those energies' mean size. By rev-vdW-DF2's static energies this ending would take up more Al even at the film's Al-poor limit, so a lone fragment here binds to a face that would probably be partly covered. The film is taken to be this form of the crystal, though it may grow in another, or be amorphous.", "series": ["Thermal ALD on θ-CuAl₂(101) with Al(C2H5)3, in which the metal's precursor changes", "Thermal ALD on θ-CuAl₂(101) from [Cu(iPr-amd)]2, in which the co-reactant changes", "Thermal ALD from [Cu(iPr-amd)]2 and Al(C2H5)3, in which the film or its face changes"], "conditions": "[Cu(iPr-amd)]2 at 10 Pa for 2 s, then Al(C2H5)3 at 100 Pa for 10 s, each followed by 5 s in vacuum. Single Cu(iPr-amd) units are in equilibrium with larger molecules, which are taken to land as such units with no barrier. Single Al(C2H5)3 units are in equilibrium with larger molecules, which are taken to land as such units with no barrier.", "method": {"slab": "The slab was cut from the crystal at rev-vdW-DF2's lattice (a = 6.044, c = 4.870 Å), and is 6.3 Å thick, with its lowest 42% of atoms held and Al and Cu outermost. In rev-vdW-DF2 its surface energy is 20% above that of the lowest face that was tried, (001), at chemical potentials midway between those of the film's equilibria with its two neighbouring solids.", "dft": "Plane-wave PAW DFT in our DFT code. Each adsorbed fragment and each step was calculated alone on a slab about 11 to 14 Å wide. Learned potentials proposed poses and paths, and rev-vdW-DF2 gave the structures and the adsorbates' harmonic vibrations. r²SCAN+rVV10, optB88-vdW and RPBE are single points on those. optB88-vdW is close kin to rev-vdW-DF2, so their agreement shows little. RPBE has no dispersion, and can leave a molecule unbound on those structures, which acts as a false barrier to its landing, so its kinetics means little for bulky precursors.", "network": "The steps were listed by rule: the loss of each ligand, the scissions of small fragments, chosen transfers of H and of ligands, and the ways to volatile products. A step outside that list may be faster. A metal complex or silane that any of our cycles doses is taken only in the pose in which it lands, even where a step makes it on the face. Some have a form that is lower by 0.2 to about 2 eV, so such a step can be far too slow. A larger ligand breaks down only by the one or two routes that a rough search with the learned potential PET-MAD found easiest, and takes H in one order. That choice matters: for one Ru precursor, adding other cycles' carbon fragments cut the growth 7 to 600 times, and the precursor's own deposition thousands of times. The co-reactant by itself runs on all this cycle's steps, which depend on the precursor's ligands, so its own deposit, and whether growth counts as self-limited, can differ greatly between cycles on one face.", "rates": "Harmonic transition-state theory, on the adsorbates' own modes less a saddle's lowest, with those under 50 cm⁻¹ raised to that, and ideal gases with their full entropy. There's no tunnelling, and equivalent paths count once. Diffusion and a molecule's landing in its adsorbed state are assumed to have no barrier. An atom joins or leaves a solid, with no barrier, as a bare adatom. On a flat face a lone one usually lies well above the solid, so the last ligand may leave more easily at a real step or island. A metal atom can also do so with one of the face's O, as at a kink, and in a further run with one halogen. Either can give etching, which may or may not be real. Where DFT's layers of a compound film's own elements, or of Al or Zn, gather into islands, atoms also pass straight between those and the solids, which can speed etching as well as growth, though a step's values are a lone adatom's. Other atoms first have to leave theirs.", "simulation": "Our own mean-field rate equations, with 15 sites a nm² and nothing fitted to measurements, ran from the clean face for up to 100 cycles. Residues can go on building up for thousands, so even a growth that isn't marked as still changing may later fall, or stop. By-products never return, one with a metal, Si or B but no C or H leaves no faster than its vapour pressure in that functional allows (where it isn't also a reactant, and the calculated solids and 100 Pa of O2 can make it up; RPBE's is often many powers of ten above the others', and can give false etching), and the face keeps its structure. In a cycle, residues stay on top and block the face, and a solid that their chemical potentials favour is only noted. The precursor was also run by itself, on the steps that all its cycles on this face share, and once more with its metal's carbides, nitrides, oxides and phosphides free to grow and one atomic layer of the film within reach. Any carbon of its own can also become graphite, with no barrier, in a third such run, and in no other. In those three its own O, and its N except on a nitride, are crowded as its other fragments are. No other solid has a surface of its own, so the model can miss the growth of an oxide that ends a real window. The cycles ended sooner only where they repeated exactly, or were very slow to integrate. Any others are marked as still changing if their deposit varied by over 5% plus 0.005 atoms a nm² in the last 30, unless they swing. A swing's mean can depend on the time steps. The metal and each calculated compound of the film's two elements can grow, with no barrier to nucleation or to mixing, though a bare metal atom reaches a compound only through its pure solid, and one atomic layer of the earlier film can react in each cycle, or in the whole of a reactant's run by itself. Many windows rest on that depth. Bare foreign adatoms that are under 1e-20 a site name no solid, unless the face also holds islands of them, or bare carbon chains.", "crowding": "A fragment's binding weakens as in DFT's layers of it, or of one with the same two or more atoms other than H, and steeply beyond the densest, which a small cell can make too sharp for a large ligand. Any other, and NH3, is raised by the layer's spreading pressure times its van der Waals footprint, and if it's volatile by at most its binding. Any attraction in DFT's layers is left out, unless single atoms gather into islands. A gas with a calculated vapour pressure counts as volatile above 1e-4 Pa, a sharp switch that can itself start or stop the growth. Only this cycle's own layers lend their curves, so another cycle on this face may crowd the same fragment differently. A molecule that may lie on top of the layer takes almost no room, so one that evaporates slowly can pile up past a layer. A metal complex's saddle is raised as its reactants are, and any other by the mean of its two sides. There are no hydrogen bonds between unlike species, so NH3 and H2O are hindered too much. In 5678 of our rev-vdW-DF2 calculations of a fragment or a saddle in a layer of another, made after this rule was chosen, the mean rise was 0.52 eV, and 0.80 eV by this rule, whose mean error was 0.50 eV (77% of the rises' mean size). 40% of those layers were of O, CO, Cl or F, and 75% on pure metals. A full layer can jam, since a step's products need their whole size in it, which can give a false lack of growth. Growth can be very sensitive to those sizes: making one residue 7% smaller cut one cycle's a hundredfold, and giving fragments that differ only in H their own sizes, in place of one, moved some onsets by over 200 K, in several functionals alike. The model also assumes that H crowds only H, that bare metal atoms crowd only each other, that a co-reactant's own O, N, halogen, Si, B, Al or Zn species crowd only each other (but for O beside a halide or oxide precursor), and that all the rest crowd each other. In DFT's layers those groups do crowd each other. The assumption stands in for a real layer's defects and for reactions on top of it, so the groups' amounts can add up to more than a real face holds. One further run has a single group. Where a layer was calculated in two cells, and its lone fragment binds more strongly in the wider one than in the narrower, that gain is left out, as is any smaller repulsion."}, "checks_against_measurements": ["This model missed our pass mark against published processes (70% of each outcome right, and temperatures within 50 K, better than guessing their median and 75% in order). So did an earlier version, whose cases guided its changes. It ran at its own doses, on flat faces, and is fitted to no case, but wasn't built blind to any. Growth counted, self-limited or not, at any temperature that the paper tried, unless one foreign solid stayed favoured. The figures are rev-vdW-DF2's. Its new cases are too few for a pass. Of 6 processes that grew the metal, it grew it in 3, but all of those are just old cases with one more dose. In 6 that grew an oxide or a nitride, it grew no metal, but nothing else either. For 7 precursors, its temperatures of decomposition were a mean 219 K from the published ones (42% of the absolute temperature; +162 K with its sign), or 120 K (23%; +40 K) if their carbon can become graphite, against 85 K for guessing their median. Many of the published ones are only upper bounds, and one is disputed. On the old cases, which are no test of the changes, it grew the metal in 19 of the 24 that did (RPBE in 4, and rev-vdW-DF2 in 2 if every adsorbate crowds every other), and wrongly in 3 of the 11 that didn't. It was off by 78 K (16%; +58 K) in 18 lowest reported temperatures of growth, against 47 K for guessing, and by 267 K (50%; +255 K) in 8 of decomposition, or 126 K (24%; +37 K) with graphite, against 86 K. Temperatures outside 50 to 650 °C count as those ends, and without graphite 9 of the 15 precursors didn't decompose below 650 °C. Most of the processes that grew the metal burn the ligands of Ru, Rh or Ir, and none confirms the model's growth from a chloride, or of a silicide or an aluminide.", "The model also missed our pass mark on published processes for Co, Cu, Ni, Pt, W and four nitrides, with no silicide or aluminide among them. They were listed beforehand, but the model was then changed after runs on closely related cycles, and a few weren't calculated. In rev-vdW-DF2 it grew the metal in 13 of 15 that did (7 if every adsorbate crowds every other, and 4 in RPBE), though two of those were only a Cu precursor's own decomposition. The count stayed at 13 until more of nitrogen's steps were added, which made it 14, but that came after these results had been seen, so the gain is no test. It grew the metal in just 2 of 12 more that had been set aside as poorer tests. It grew a conducting nitride in 2 of 10 that did, and only from 450 °C. Of 28 that gave an oxide, another nitride or nothing, it wrongly grew the conductor in 11 (4 with that crowding), and nothing in 14. With O₂ or O₃ as the only co-reactant, all 12 processes of Co, Cu, Ni and W really gave oxides, but it gave the metal in 7. It was off by a mean 122 K (23% of the absolute temperature; +89 K with its sign) in 11 lowest reported temperatures of growth, most of all on the nitrides, against 79 K for guessing their median. In 11 temperatures of decomposition, many only bounds and none on Cu or Ni, it was off by 264 K (51%; +264 K), or 135 K (26%; +84 K) with graphite, against 66 K. Those figures count as 650 °C the 2 that didn't grow below that, and the 7 that didn't decompose (1 with graphite).", "Against the tabulated enthalpies of 26 whole reactions of 12 precursors (halides, carbonyls and RuO₄), for each molecule of precursor, the mean absolute error was 1.57 eV (47% of the mean size) in rev-vdW-DF2, 1.59 (47%) in r²SCAN+rVV10, 1.94 (57%) in optB88-vdW and 1.76 (52%) in RPBE. Every one was too far uphill in every method, so the methods' spread doesn't show this error. VASP repeated three of them in all but RPBE, and was a further 0.05 to 0.36 eV uphill (2% to 13% of the error). In rev-vdW-DF2, 93 differences between them of over 0.3 eV (5.1 on average) were 15% off, and 95% had the right sign. So rev-vdW-DF2 missed our pass mark (0.5 eV and 15%). For 3 that burn two precursors' ligands, the mean absolute error was 5.53 eV (8.9% of the mean size) in rev-vdW-DF2, 4.46 (7.1%) in r²SCAN+rVV10, 5.67 (9.1%) in optB88-vdW and 4.88 (7.8%) in RPBE. So rev-vdW-DF2 missed our pass mark (the same).", "Against 15 barriers of small molecules on Ru, Rh, Ir and NiAl, derived from measurements (three are those of functionals that match molecular beams, one of them RPBE), the mean absolute error was 0.41 eV (46% of the mean size) in rev-vdW-DF2, 0.50 (55%) in r²SCAN+rVV10, 0.35 (39%) in optB88-vdW and 0.16 (18%) in RPBE. On average rev-vdW-DF2 put the 7 from the gas 0.56 eV (77%) too low, the 5 splittings on the surface 0.29 eV (31%) too low and the 3 recombinations 0.28 eV (22%) too high. In rev-vdW-DF2, 29 differences between them of over 0.2 eV (0.87 on average) were 58% off, and 86% had the right sign. So rev-vdW-DF2 missed our pass mark (0.2 eV and 25%, with differences under 50% off and 85% right in sign). RPBE met it. Trends between faces are barely tested. No measured case had a halogen, a precursor or a large ligand, or was on Mo or a silicide.", "Against 9 binding energies of H, O and small molecules on Ru, Rh and Ir, derived from measurements, the mean absolute error was 0.33 eV (29% of the mean size) in rev-vdW-DF2, 0.49 (43%) in r²SCAN+rVV10, 0.33 (29%) in optB88-vdW and 0.29 (25%) in RPBE. In rev-vdW-DF2, all of them were too strong. RPBE's error is mostly that of NH₃ and two alkanes, which it binds too weakly or not at all. In rev-vdW-DF2, 7 differences between them of over 0.2 eV (0.61 on average) were 25% off, and 100% had the right sign. So rev-vdW-DF2 missed our pass mark (0.2 eV and 25%, with differences under 50% off and 85% right in sign). Trends between faces are barely tested. No measured case had a halogen, a precursor or a large ligand, or was on Mo or a compound."], "this_network": {"fragments": 80, "steps": {"with a saddle": 113, "with no saddle on their lowest proposed path": 1}, "layers": 15}, "how_steps_are_given": "Each functional's list is the reaction energy and the barrier (electronic, in eV), and log10 of the rate constant per second at 200, 300 and 400 °C. All are for the bare face, and count from reactants that lie apart, so crowding changes them. A rate is the constant times each reactant's coverage, and a landing's is for one site at its dose's pressure. The bonds and the prefactor are rev-vdW-DF2's, and the prefactor goes with the electronic barrier at 300 °C. The lists of fastest steps rank only scissions, chosen transfers and desorption, and not additions or most other reverse steps, which may be faster.", "cycle": {"simulation": "rev-vdW-DF2's at 125 °C", "outcome": "self-limited growth, off the film's composition, with solid C favoured", "its last cycle's balance for each Cu atom, to two figures, without traces but with side reactions, which an endless supply of gas can make huge": "0.5 [Cu(iPr-amd)]2(g) + 0.76 Al(C2H5)3(g) → 0.99 Cu(s) + 0.75 Al(iPr-amd)(C2H5)2(g) + 0.21 HiPr-amd(g) + 0.66 C2H4(g) + 0.058 C2H6(g) + 0.051 C2H2(g) + 0.29 H2(g)", "route": "One closed route along that cycle's net flows, for one unit of Cu. Others run beside it, so its net reaction needn't be the balance.", "net": {"reaction": "1/2 [Cu(iPr-amd)]2(g) + 1/2 Al(C2H5)3(g) → Cu(s) + 1/2 Al(iPr-amd)(C2H5)2(g) + 1/2 HiPr-amd(g) + 1/2 C2H4(g)", "electronic energy, and free energy at 200, 300 and 400 °C with each gas at 1 bar, in eV": {"rev-vdW-DF2": [-0.95, -1.38, -1.46, -1.55], "r²SCAN+rVV10": [-1.06, -1.48, -1.57, -1.65], "optB88-vdW": [-0.92, -1.34, -1.43, -1.51], "RPBE": [-0.96, -1.38, -1.47, -1.55]}, "agreement": "The functionals agree on the sign at 300 °C, where they differ by up to 0.14 eV, or 9% of its mean size.", "by_other_methods": {"about": "Enthalpy at 298 K, partly from measurement. The gases and the solid's free atoms are in each method, in Gaussians, with rev-vdW-DF2's vibrations. The atoms condense by their elements' measured enthalpies of sublimation (CRC Handbook, 2000), and a compound forms from its elements in rev-vdW-DF2. It has no spin–orbit coupling, whose lowering of a heavy atom would put deposition further downhill. No rate or simulation uses it. Against the tabulated enthalpies of 12 reductions of gaseous halides and oxides by H₂, the mean absolute error was 0.46 eV (20% of the mean size) in ωB97M-V, 0.55 (23%) in ωB97M(2) and 0.35 (15%) in CCSD(T). So ωB97M-V missed our pass mark (0.5 eV and 15%). On the 26 reactions by which the slabs' methods were checked, the mean absolute error was 0.72 eV (21% of the mean size) in ωB97M-V, 0.85 (25%) in ωB97M(2) and 0.32 (9.4%) in CCSD(T). On the 3 that burn ligands, the mean absolute error was 1.68 eV (2.7% of the mean size) in ωB97M-V, 1.68 (2.7%) in ωB97M(2) and 0.32 (2.1%) in CCSD(T) (on the 1 that gave a value). No scored case had Rh or Ir.", "enthalpy_at_25_°C_eV": {"ωB97M-V": -0.97, "ωB97M(2)": -0.58}}}, "doses": [{"dose": "[Cu(iPr-amd)]2", "sum": "1/2 [Cu(iPr-amd)]2(g) + 1/2 C2H5* → 1/2 Cu(s) + 1/2 Cu(iPr-amd)* + 1/2 HiPr-amd(g) + 1/2 C2H4(g)", "steps": [{"step": "[Cu(iPr-amd)]2(g) → 2 Cu(iPr-amd)*", "times": "1/2", "rev-vdW-DF2": [-4.53, 0.0, 3.6, 3.6, 3.5], "r²SCAN+rVV10": [-5.35, 0.0, 3.6, 3.6, 3.5], "optB88-vdW": [-4.58, 0.0, 3.6, 3.6, 3.5], "RPBE": [-1.78, 0.0, 3.6, 3.6, 3.5]}, {"step": "Cu(iPr-amd)* → Cu* + iPr-amd*", "times": "1/2", "rev-vdW-DF2": [0.0, 0.48, 7.9, 8.7, 9.3], "r²SCAN+rVV10": [0.11, 0.61, 6.4, 7.5, 8.3], "optB88-vdW": [-0.03, 0.42, 8.5, 9.2, 9.7], "RPBE": [-0.07, 0.43, 8.4, 9.1, 9.7], "bonds_at_the_saddle": "Cu–N 2.70 Å", "log10_prefactor": 12.9}, {"step": "C2H5* → C2H4* + H*", "times": "1/2", "rev-vdW-DF2": [0.65, 1.35, -0.5, 1.8, 3.4], "r²SCAN+rVV10": [0.65, 1.48, -1.9, 0.6, 2.4], "optB88-vdW": [0.63, 1.39, -0.9, 1.4, 3.1], "RPBE": [0.85, 1.42, -1.3, 1.2, 2.9], "bonds_at_the_saddle": "C–H 1.70 Å", "log10_prefactor": 13.6}, {"step": "iPr-amd* + H* → HiPr-amd*", "times": "1/2", "rev-vdW-DF2": [0.39, 1.16, 0.6, 2.7, 4.2], "r²SCAN+rVV10": [0.42, 1.39, -1.9, 0.7, 2.5], "optB88-vdW": [0.44, 1.18, 0.3, 2.5, 4.0], "RPBE": [-0.06, 0.99, 2.4, 4.2, 5.5], "bonds_at_the_saddle": "N–H 1.42 Å", "log10_prefactor": 12.9}, {"step": "HiPr-amd* → HiPr-amd(g)", "times": "1/2", "rev-vdW-DF2": [1.44, 1.44, 4.6, 7.0, 8.7], "r²SCAN+rVV10": [1.71, 1.71, 1.6, 4.6, 6.6], "optB88-vdW": [1.53, 1.53, 3.5, 6.2, 8.0], "RPBE": [0.2, 0.2, 13.0, 13.1, 13.1], "log10_prefactor": 19.7}, {"step": "C2H4* → C2H4(g)", "times": "1/2", "rev-vdW-DF2": [0.51, 0.51, 11.4, 12.2, 12.8], "r²SCAN+rVV10": [0.61, 0.61, 10.3, 11.4, 12.1], "optB88-vdW": [0.55, 0.55, 10.9, 11.8, 12.5], "RPBE": [-0.09, 0.0, 13.0, 13.1, 13.1], "log10_prefactor": 16.7}, {"step": "Cu* → Cu(s)", "times": "1/2", "reaction_energy_eV": {"rev-vdW-DF2": 0.0, "r²SCAN+rVV10": 0.02, "optB88-vdW": -0.02, "RPBE": 0.13}}]}, {"dose": "Al(C2H5)3", "sum": "1/2 Cu(iPr-amd)* + 1/2 Al(C2H5)3(g) → 1/2 Cu(s) + 1/2 Al(iPr-amd)(C2H5)2(g) + 1/2 C2H5*", "steps": [{"step": "Cu(iPr-amd)* → Cu* + iPr-amd*", "times": "1/2", "values": "as above"}, {"step": "Al(C2H5)3(g) → Al(C2H5)3*", "times": "1/2", "rev-vdW-DF2": [-1.17, 0.0, 4.9, 4.8, 4.8], "r²SCAN+rVV10": [-1.39, 0.0, 4.9, 4.8, 4.8], "optB88-vdW": [-1.23, 0.0, 4.9, 4.8, 4.8], "RPBE": [0.08, 0.08, -1.6, -1.2, -0.9]}, {"step": "Al(C2H5)3* → Al(C2H5)2* + C2H5*, with no saddle by assumption", "times": "1/2", "note": "Many starts of Al(C2H5)3* fell apart as they relaxed on the learned potential PET-MAD, so the simulation lets it split and rejoin with no saddle, beside any path that has one. DFT didn't test that.", "reaction_energy_eV": {"rev-vdW-DF2": -0.3, "r²SCAN+rVV10": -0.35, "optB88-vdW": -0.31, "RPBE": -0.51}}, {"step": "Al(C2H5)2* + iPr-amd* → Al(iPr-amd)(C2H5)2*", "times": "1/2", "rev-vdW-DF2": [0.04, 0.18, 8.6, 9.0, 9.2], "r²SCAN+rVV10": [0.14, 0.22, 8.2, 8.6, 8.9], "optB88-vdW": [-0.04, 0.12, 9.2, 9.5, 9.6], "RPBE": [0.3, 0.46, 5.6, 6.4, 7.1], "bonds_at_the_saddle": "Al–N 2.86 Å", "log10_prefactor": 10.5}, {"step": "Al(iPr-amd)(C2H5)2* → Al(iPr-amd)(C2H5)2(g)", "times": "1/2", "rev-vdW-DF2": [1.07, 1.07, 9.9, 11.8, 13.0], "r²SCAN+rVV10": [1.18, 1.18, 8.7, 10.8, 12.2], "optB88-vdW": [1.24, 1.24, 8.1, 10.3, 11.7], "RPBE": [-1.03, 0.0, 13.0, 13.1, 13.1], "log10_prefactor": 21.2}, {"step": "Cu* → Cu(s)", "times": "1/2", "values": "as above"}]}]}, "competing_reactions": {"fastest_steps_of_each_reactant_and_ligand": {"Cu(iPr-amd)*": [{"step": "Cu(iPr-amd)* → Cu* + iPr-amd*", "values": "as above"}, {"step": "Cu(iPr-amd)* → Cu(CH3CH(CH3)NC(CH3)NC(CH3)CH3)* + H*", "rev-vdW-DF2": [0.5, 1.51, 0.2, 2.7, 4.4], "r²SCAN+rVV10": [0.61, 1.49, 0.4, 2.8, 4.5], "optB88-vdW": [0.46, 1.53, 0.0, 2.5, 4.2], "RPBE": [0.53, 1.47, 0.6, 3.0, 4.7], "bonds_at_the_saddle": "C–H 1.96 Å", "log10_prefactor": 15.9}, {"step": "Cu(iPr-amd)* + H* → Cu* + HiPr-amd*", "rev-vdW-DF2": [0.39, 1.39, -0.9, 1.6, 3.4], "r²SCAN+rVV10": [0.53, 1.62, -3.4, -0.4, 1.7], "optB88-vdW": [0.41, 1.45, -1.5, 1.1, 3.0], "RPBE": [-0.12, 1.25, 0.6, 2.9, 4.5], "bonds_at_the_saddle": "Cu–N 2.15 Å, N–H 1.46 Å", "log10_prefactor": 13.9}, {"step": "Cu(iPr-amd)* → Cu(iPr-amd)(g)", "rev-vdW-DF2": [4.47, 4.47, -26.4, -18.3, -12.6], "r²SCAN+rVV10": [5.14, 5.14, -33.5, -24.2, -17.7], "optB88-vdW": [4.53, 4.53, -27.0, -18.8, -13.1], "RPBE": [2.66, 2.66, -7.1, -2.4, 0.9], "log10_prefactor": 21.0}], "Al(C2H5)3*": [{"step": "Al(C2H5)3* → Al(C2H5)2* + C2H5*", "note": "Its lowest proposed path had no saddle. Any further barrier is the height of a pose on that path over the lowest one.", "rev-vdW-DF2": [-0.3, 0.06, 11.2, 11.3, 11.4], "r²SCAN+rVV10": [-0.35, 0.06, 11.2, 11.4, 11.4], "optB88-vdW": [-0.31, 0.08, 11.0, 11.2, 11.3], "RPBE": [-0.51, 0.05, 11.3, 11.4, 11.5], "log10_prefactor": 11.9}, {"step": "Al(C2H5)3* → Al(C2H5)3(g)", "rev-vdW-DF2": [1.17, 1.17, 6.1, 8.1, 9.5], "r²SCAN+rVV10": [1.39, 1.39, 3.8, 6.2, 7.9], "optB88-vdW": [1.23, 1.23, 5.5, 7.6, 9.0], "RPBE": [-0.08, 0.0, 13.0, 13.1, 13.1], "log10_prefactor": 18.4}], "iPr-amd*": [{"step": "iPr-amd* → CH3CH(CH3)NCCH3* + CH3CH(CH3)N*", "rev-vdW-DF2": [-0.44, 1.16, 0.2, 2.2, 3.6], "r²SCAN+rVV10": [-0.49, 1.37, -2.0, 0.4, 2.1], "optB88-vdW": [-0.53, 1.12, 0.7, 2.6, 4.0], "RPBE": [-0.49, 1.25, -0.8, 1.4, 2.9], "bonds_at_the_saddle": "C–N 1.93 Å", "log10_prefactor": 12.4}, {"step": "iPr-amd* → CH3CH(CH3)NC(CH3)NC(CH3)CH3* + H*", "rev-vdW-DF2": [0.27, 1.4, -0.4, 1.8, 3.5], "r²SCAN+rVV10": [0.09, 1.29, 0.7, 2.8, 4.3], "optB88-vdW": [0.29, 1.43, -0.7, 1.7, 3.3], "RPBE": [0.47, 1.51, -1.6, 0.9, 2.7], "bonds_at_the_saddle": "C–H 2.22 Å", "log10_prefactor": 14.2}, {"step": "iPr-amd* → CH3CH(CH3)NC(CH3)N* + CH3CHCH3*", "rev-vdW-DF2": [-0.43, 1.65, -2.8, 0.2, 2.2], "r²SCAN+rVV10": [-0.65, 1.75, -3.8, -0.7, 1.5], "optB88-vdW": [-0.5, 1.52, -1.4, 1.3, 3.2], "RPBE": [-0.63, 1.5, -1.1, 1.5, 3.4], "bonds_at_the_saddle": "N–C 2.51 Å", "log10_prefactor": 14.7}], "C2H5*": [{"step": "C2H5* → CH3CH* + H*", "rev-vdW-DF2": [0.55, 1.26, 0.5, 2.6, 4.1], "r²SCAN+rVV10": [0.49, 1.24, 0.8, 2.9, 4.3], "optB88-vdW": [0.59, 1.33, -0.3, 2.0, 3.6], "RPBE": [0.7, 1.42, -1.2, 1.3, 2.9], "bonds_at_the_saddle": "C–H 1.91 Å", "log10_prefactor": 13.7}, {"step": "C2H5* → C2H4* + H*", "values": "as above"}, {"step": "C2H5* → CH2* + CH3*", "rev-vdW-DF2": [0.41, 1.98, -7.0, -3.5, -1.0], "r²SCAN+rVV10": [0.29, 2.06, -7.9, -4.2, -1.6], "optB88-vdW": [0.39, 1.99, -7.1, -3.6, -1.1], "RPBE": [0.54, 2.09, -8.2, -4.4, -1.8], "bonds_at_the_saddle": "C–C 2.40 Å", "log10_prefactor": 13.9}]}, "the_precursor_alone": {"about": "One dose and purge of the precursor on the clean face at 400 °C, in rev-vdW-DF2's simulation.", "gases_given_off_less_taken_up_per_nm2": {"CH3CH(CH3)NC(CH3)NC(CH3)CH3(g)": 20, "[Cu(iPr-amd)]2(g)": -18, "H2(g)": 16, "HiPr-amd(g)": 10, "CH3CH(CH3)NCHCH3(g)": 6.7, "CH3CCH(g)": 4.5, "HCN(g)": 1.3}, "left_on_each_nm2": {"Cu*": 6.5, "N*": 6.1, "CHCC*": 1.6, "C*": 0.95}, "one_of_its_routes": "2/5 CuAl2(s) + [Cu(iPr-amd)]2(g) → 4/5 Cu3Al(s) + HiPr-amd(g) + CH3CH(CH3)NC(CH3)NC(CH3)CH3(g)", "steps": [{"step": "[Cu(iPr-amd)]2(g) → 2 Cu(iPr-amd)*", "values": "as above"}, {"step": "Cu(iPr-amd)* → Cu* + iPr-amd*", "times": "2", "values": "as above"}, {"step": "iPr-amd* → CH3CH(CH3)NC(CH3)NC(CH3)CH3* + H*", "values": "as above"}, {"step": "iPr-amd* + H* → HiPr-amd*", "values": "as above"}, {"step": "HiPr-amd* → HiPr-amd(g)", "values": "as above"}, {"step": "CH3CH(CH3)NC(CH3)NC(CH3)CH3* → CH3CH(CH3)NC(CH3)NC(CH3)CH3(g)", "rev-vdW-DF2": [2.26, 2.26, -3.1, 1.0, 3.8], "r²SCAN+rVV10": [2.57, 2.57, -6.4, -1.7, 1.5], "optB88-vdW": [2.37, 2.37, -4.2, 0.1, 3.0], "RPBE": [0.4, 0.4, 13.0, 13.1, 13.1], "log10_prefactor": 20.9}, {"step": "Cu* → Cu(s)", "times": "2", "values": "as above"}, {"step": "3/5 CuAl2(s) → 1/5 Cu3Al(s) + Al*", "times": "2/3", "reaction_energy_eV": {"rev-vdW-DF2": 0.17, "r²SCAN+rVV10": 0.07, "optB88-vdW": 0.18, "RPBE": 0.17}}, {"step": "3 Cu(s) + Al* → Cu3Al(s)", "times": "2/3", "reaction_energy_eV": {"rev-vdW-DF2": -0.78, "r²SCAN+rVV10": -0.77, "optB88-vdW": -0.75, "RPBE": -0.78}}]}, "by_thermodynamics": {"about": "Each reactant's most favourable overall reaction by itself or with the film, whatever its rate, among the calculated solids and this network's gases, by rev-vdW-DF2's free energy at 300 °C.", "[Cu(iPr-amd)]2": {"reaction": "82/3 CuAl2(s) + [Cu(iPr-amd)]2(g) → 16/3 Al4C3(s) + 88/3 CuAl(s) + 4 AlN(s) + 17 H2(g)", "electronic energy, and free energy at 200, 300 and 400 °C with each gas at 1 bar, in eV": {"rev-vdW-DF2": [-14.04, -25.14, -26.61, -28.1], "r²SCAN+rVV10": [-17.19, -28.29, -29.75, -31.24], "optB88-vdW": [-18.0, -29.1, -30.56, -32.05], "RPBE": [-6.79, -17.88, -19.35, -20.84]}, "agreement": "The functionals agree on the sign at 300 °C, where they differ by up to 11.21 eV, or 42% of its mean size."}, "Al(C2H5)3": {"reaction": "7 CuAl2(s) + Al(C2H5)3(g) → 2 Al4C3(s) + 7 CuAl(s) + 15/2 H2(g)", "electronic energy, and free energy at 200, 300 and 400 °C with each gas at 1 bar, in eV": {"rev-vdW-DF2": [-0.59, -4.89, -5.46, -6.04], "r²SCAN+rVV10": [-1.11, -5.41, -5.98, -6.56], "optB88-vdW": [-1.54, -5.85, -6.41, -7.0], "RPBE": [1.91, -2.39, -2.96, -3.54]}, "agreement": "The functionals agree on the sign at 300 °C, where they differ by up to 3.45 eV, or 66% of its mean size."}}, "decomposition_in_the_gas": {"method": "Single points in Gaussian bases in our DFT code, on PBE0-D3(BJ) structures, for the single steps that a search with the learned potential OrbMol-v2 found likeliest. Saddles have transition-state theory's rates, and bonds that break without one a ceiling, from rejoining at every collision. The rates are for 10 Pa of the vapour in 100 Pa of N2, and are forward ones alone, so less is lost where the products rejoin. Surfaces, chains and routes of several steps aren't counted, and can be far faster. Against 5 measured rates of silanes' and aluminium alkyls' eliminations at high pressure, the rates were off by a mean factor of 18.1 in ωB97M-V, 19.8 in PBE0-D3(BJ) and 86.0 in r²SCAN-D4. As free-energy barriers, in ωB97M-V, 8 differences between them of over 0.2 eV (0.68 on average) were 29% off, and 100% had the right sign. So ωB97M-V missed our pass mark (tenfold, with differences under 50% off and 85% right in sign). No transition metal's rate was checked, nor the slowing at low pressure. These rates aren't in the simulation.", "[Cu(iPr-amd)]2": {"fastest_at_400_°C": "Cu(iPr-amd) → CuH + CH3CH(CH3)NC(CH3)NC(CH3)CH3", "doubts": ["These are the rates of the route through single Cu(iPr-amd) alone, and neither the vapour's rate nor a ceiling on it: at 300 °C it's mostly oligomers, which may decompose far faster by themselves."], "log10 of the calculated channels' forward rate per second at 200, 300 and 400 °C": {"ωB97M-V": [-9.6, -4.2, -0.9], "PBE0-D3(BJ)": [-11.1, -5.0, -1.5], "r²SCAN-D4": [-12.3, -6.6, -3.1], "ωB97M(2)": [-13.4, -6.9, -2.8]}, "notes_on_the_results": {"doubts": ["The splitting of Cu2(iPr-amd)2 isn't counted as decomposition. In ωB97M-V, under 0.1% of the formula units in 10 Pa are single Cu(iPr-amd) at 100 °C, and under 0.1% at 400 °C. The total lacks their reactions with each other, and the oligomers' own channels."]}}, "Al(C2H5)3": {"fastest_at_400_°C": "Al(C2H5)3 → AlH(C2H5)2 + C2H4", "log10 of the calculated channels' forward rate per second at 200, 300 and 400 °C": {"ωB97M-V": [-1.5, 2.8], "PBE0-D3(BJ)": [-0.8, 1.6, 3.3], "r²SCAN-D4": [0.5, 2.6, 4.2], "ωB97M(2)": [-2.0, 0.6, 2.4], "CCSD(T)": [-1.8, 0.8, 2.6]}}}}, "simulated_growth": {"about": "Simulated every 25 °C. Growth is the metal's atoms a nm² in the last cycle, and counts from 0.15. It's unlimited, as in chemical vapour deposition, if it's over 30 or if a dose of the precursor by itself still deposits over a quarter as much after 200 to 1,900 s of it, on the shared steps, which lack any traps or routes that this cycle's add. That deposit may then still be changing, by tenfold or more. What one reactant deposits otherwise is named at about that share, and etching is a net loss of the metal. Such rates assume an endless supply of gas. Self-limited growth needn't be saturated, since the cycle may clear the residues that stop a reactant by itself. A window is where growth is self-limited, the metal's share of the deposit is within 9 at.% of the film's, the precursor doesn't go on depositing with its residues, and no foreign solid is named. One is named only if it's favoured at the end of every dose (in unlimited growth, of the precursor's), among the elements and the incomplete set of compounds, nearly all binary, that were calculated. The face also has to hold over one atom a nm² of each of its foreign elements, even if only in whole ligands, so a solid may be favoured within a window too. Of several, the one that gains most for each of its atoms is named, though another may be more stable. Where the cycles swing, and no solid passes that test in all of them, one that passes it in over half of them is named. All four functionals put every checked deposition from a halide, a carbonyl or RuO4 too far uphill, by about half of its enthalpy's mean size, so a lack of growth, or etching, may be false even where they agree.", "doubt": "Any metal from the precursor by itself grows at this compound face's rates, though it would soon cover the face, so such growth may be false. As the precursor lands, a ligand already lets go of much of its hold on the metal, so its binding includes that, and its first barriers aren't those of the whole molecule. Whether a search finds such a form is partly chance, and can make similar precursors' binding differ by over 2 eV. The precursor's carbon has no sink in the model's main runs, so any that stays shuts the face, and limits the growth by assumption. A lack of deposition by the precursor alone, or a window's upper end, is therefore no sign that it's stable. In the other limit, if its carbon can also become graphite with no barrier, which may be too easy, the precursor alone first goes on depositing at 400 °C in rev-vdW-DF2. Only bare C atoms and chains become graphite, so any other fragments can jam the face, and delay that by over 100 K. At 325 to 375 °C in rev-vdW-DF2; 350 °C in optB88-vdW the cycles don't settle, but swing, and their mean is given. Such swings need the model's uniform layer, and may not be real. In rev-vdW-DF2 at 325 to 400 °C a dose converts or removes nearly all of the main solid in the one layer within reach, so with a deeper reach it might go on. Near or below the simulated amounts of Cu*, iPr-amd*, C* and N*, DFT's layers rebuild the face or react, so their saturation is unsure, and a real face may go on reacting.", "rev-vdW-DF2": {"outcomes": {"50 °C": "no growth of CuAl2, with solid AlN favoured", "75 to 100 °C": "no growth of CuAl2, with solid C favoured", "125 °C": "self-limited growth, off the film's composition, with solid C favoured", "150 °C": "no growth of CuAl2, with solid C favoured", "175 to 250 °C": "no growth of CuAl2, with solid C favoured; the co-reactant by itself, from the clean face, goes on depositing its own metal", "275 to 300 °C": "no growth of CuAl2, with solid AlN favoured; the co-reactant by itself, from the clean face, goes on depositing its own metal", "325 °C": "unlimited growth, off the film's composition, with solid AlN favoured; a dose converts or removes nearly all of the main solid within reach, so the amounts may depend on that assumed depth; the co-reactant by itself, from the clean face, goes on depositing its own metal", "350 to 375 °C": "unlimited growth, off the film's composition, with solid C favoured; a dose converts or removes nearly all of the main solid within reach, so the amounts may depend on that assumed depth; the co-reactant by itself, from the clean face, goes on depositing its own metal", "400 °C": "unlimited growth, off the film's composition, with solid AlN favoured; a dose converts or removes nearly all of the main solid within reach, so the amounts may depend on that assumed depth; the co-reactant by itself, from the clean face, goes on depositing its own metal", "425 to 475 °C": "unlimited growth, off the film's composition, with solid C favoured; a dose converts or removes nearly all of the main solid within reach, so the amounts may depend on that assumed depth; the co-reactant by itself, from the clean face, goes on depositing its own metal", "500 to 650 °C": "unlimited growth, off the film's composition, with solid C favoured; the co-reactant by itself, from the clean face, goes on depositing its own metal"}, "°C": [100, 150, 200, 250, 300, 350, 400], "Cu in a cycle": [0.11, 0.072, 0, 0, 0, 2.2, 46], "Al in a cycle": [0, 0, 0, 0, 0, 15, 6400], "Cu from the precursor alone, with no sink for its carbon": [0.013, 0.0077, 0.006, 0.03, 0.029, 0.73, 6.1], "Cu from the precursor alone, if its residues can form solids, and its carbon graphite, with no barrier": [0.013, 0.0077, 0.0075, 0.043, 0.029, 0.0089, 0.15], "atoms from Al(C2H5)3 alone, in one dose after a long exposure of the clean face": [0, 0.14, 3.7, 55, 510, 3400, 16000], "still_changing_in_the_last_cycle": "150 °C", "earlier_cycles_that_did_grow_where_the_last_doesn't,_if_ten_or_more": {"75 °C": 10, "100 °C": 11, "150 °C": 50, "175 °C": 43, "200 °C": 56, "225 °C": 15}, "where_the_layer_swings_from_cycle_to_cycle_so_that_the_last_ones'_mean_is_given": "325 to 375 °C", "C left in broken ligands by its first dose": [0.39, 4.0, 13, 12, 5.1, 4.9, 5.9], "at_100_°C_where_the_cycles_give_no_growth": {"left_on_each_nm2": {"Cu*": 6.5, "C2H5*": 4.8, "H*": 0.67, "C2H2*": 0.14}, "most_limiting_step": "C2H5* → C2H4* + H*, in the dose and purge of Al(C2H5)3. Its barrier on the bare face is 1.35 eV. Made ten times faster both ways, it raises the growth a few cycles later from 0.11 to 0.51, the most of 11 tried that pile up no residue. Over the last 20 of 200 more cycles the mean growth is 0.51 with that haste, and 0.11 without."}}, "r²SCAN+rVV10": {"outcomes": {"50 °C": "no growth of CuAl2, with solid AlN favoured", "75 to 550 °C": "no growth of CuAl2, with solid C favoured", "575 °C": "no growth of CuAl2, with solid C favoured; the co-reactant by itself, from the clean face, goes on depositing its own metal", "600 to 650 °C": "the cycles deposit an excess of the co-reactant's metal, with solid C favoured; the co-reactant by itself, from the clean face, goes on depositing its own metal"}, "°C": [100, 150, 200, 250, 300, 350, 400], "Cu in a cycle": [0.011, 0.014, 0, 0, 0, 0, 0.021], "Al in a cycle": [0, 0, 0.0063, 0, 0, 0.012, 0.013], "Cu from the precursor alone, with no sink for its carbon": [0.015, 0.024, 0.059, 0, 0.0075, 37, 250], "Cu from the precursor alone, if its residues can form solids, and its carbon graphite, with no barrier": [0.015, 0.024, 0.059, 0, 0.97, 0.19, 2.5], "still_changing_in_the_last_cycle": "150, 200, 400 to 425 and 475 to 550 °C", "earlier_cycles_that_did_grow_where_the_last_doesn't,_if_ten_or_more": {"75 °C": 12, "100 °C": 13, "125 °C": 11, "150 °C": 16}, "C left in broken ligands by its first dose": [0, 6.9, 14, 9.1, 5.1, 4.4, 0.82], "at_400_°C_where_the_cycles_give_no_growth": {"left_on_each_nm2": {"CHCC*": 4.8, "Cu*": 4.7, "N*": 1.7, "Al*": 1.1}, "most_limiting_step": "None was confirmed. Making C2H5* → C2H4* + H* ten times faster both ways raises the growth a few cycles later from 0.019 to 0.097, the most of 1 tried that pile up no residue, but that gain fades. Over the last 20 of 200 more cycles the mean growth is 0.0033 with that haste, and 0.0015 without. No other step was followed so long."}}, "optB88-vdW": {"outcomes": {"50 to 100 °C": "no growth of CuAl2, with solid C favoured", "125 °C": "self-limited growth, off the film's composition, with solid C favoured", "150 °C": "no growth of CuAl2, with solid C favoured", "175 °C": "no growth of CuAl2, with solid C favoured; the co-reactant by itself, from the clean face, goes on depositing its own metal", "200 °C": "growth, off the film's composition, with solid C favoured; the co-reactant by itself, from the clean face, goes on depositing its own metal", "225 to 275 °C": "no growth of CuAl2, with solid C favoured; the co-reactant by itself, from the clean face, goes on depositing its own metal", "300 °C": "growth, off the film's composition, with solid C favoured; the co-reactant by itself, from the clean face, goes on depositing its own metal", "325 to 350 °C": "growth, off the film's composition, with solid C favoured; a dose converts or removes nearly all of the main solid within reach, so the amounts may depend on that assumed depth; the co-reactant by itself, from the clean face, goes on depositing its own metal", "375 °C": "growth, off the film's composition, with solid C favoured; the co-reactant by itself, from the clean face, goes on depositing its own metal", "400 to 450 °C": "unlimited growth, off the film's composition, with solid AlN favoured; a dose converts or removes nearly all of the main solid within reach, so the amounts may depend on that assumed depth; the co-reactant by itself, from the clean face, goes on depositing its own metal", "475 to 525 °C": "unlimited growth, off the film's composition, with solid C favoured; a dose converts or removes nearly all of the main solid within reach, so the amounts may depend on that assumed depth; the co-reactant by itself, from the clean face, goes on depositing its own metal", "550 to 650 °C": "unlimited growth, off the film's composition, with solid C favoured; the co-reactant by itself, from the clean face, goes on depositing its own metal"}, "°C": [100, 150, 200, 250, 300, 350, 400], "Cu in a cycle": [0.047, 0.042, 0.16, 0, 0.8, 2.8, 41], "Al in a cycle": [0, 0, 0, 0.026, 0.31, 1.3, 140], "Cu from the precursor alone, with no sink for its carbon": [0.0083, 0, 0.023, 0.02, 0.03, 0.23, 1.9], "Cu from the precursor alone, if its residues can form solids, and its carbon graphite, with no barrier": [0.0083, 0, 0.024, 0.021, 0.027, 0, 0.022], "atoms from Al(C2H5)3 alone, in one dose after a long exposure of the clean face": [0, 0.053, 1.6, 27, 260, 1700, 7500], "still_changing_in_the_last_cycle": "125, 175 and 275 to 300 °C", "earlier_cycles_that_did_grow_where_the_last_doesn't,_if_ten_or_more": {"50 °C": 10, "100 °C": 10, "150 °C": 25, "175 °C": 58, "225 °C": 63, "250 °C": 23}, "where_the_layer_swings_from_cycle_to_cycle_so_that_the_last_ones'_mean_is_given": "350 °C", "C left in broken ligands by its first dose": [0.2, 7.2, 7.8, 3.7, 0.48, 0.92, 1.2], "at_100_°C_where_the_cycles_give_no_growth": {"left_on_each_nm2": {"Cu*": 6.5, "C2H5*": 5.6, "H*": 0.51, "CH3CH(CH3)N*": 0.24}, "most_limiting_step": "C2H5* → C2H4* + H*, in the dose and purge of Al(C2H5)3. Its barrier on the bare face is 1.39 eV. Made ten times faster both ways, it raises the growth a few cycles later from 0.047 to 0.25, the most of 7 tried that pile up no residue. Over the last 20 of 200 more cycles the mean growth is 0.25 with that haste, and 0.046 without."}}, "RPBE": {"outcomes": {"50 to 75 °C": "no growth of CuAl2, with solid AlN favoured", "100 to 150 °C": "no growth of CuAl2, with solid C favoured", "175 °C": "no growth of CuAl2, with solid AlN favoured", "200 °C": "no growth of CuAl2, with solid C favoured", "225 to 250 °C": "unlimited growth, off the film's composition, with solid C favoured", "275 °C": "unlimited growth, off the film's composition, with solid C favoured; the co-reactant by itself, from the clean face, goes on depositing its own metal", "300 to 375 °C": "growth, off the film's composition, with solid AlN favoured; the co-reactant by itself, from the clean face, goes on depositing its own metal", "400 to 425 °C": "growth, off the film's composition, with solid AlN favoured; a dose converts or removes nearly all of the main solid within reach, so the amounts may depend on that assumed depth; the co-reactant by itself, from the clean face, goes on depositing its own metal", "450 to 475 °C": "unlimited growth, off the film's composition, with solid AlN favoured; the co-reactant by itself, from the clean face, goes on depositing its own metal", "500 to 650 °C": "unlimited growth, off the film's composition, with solid AlN favoured"}, "°C": [100, 150, 200, 250, 300, 350, 400], "Cu in a cycle": [0.15, 0.11, 0.027, 0.36, 0.16, 0.93, 5.4], "Al in a cycle": [-0.032, 0.031, 0, 0.16, 0.093, 0.75, 3.8], "Cu from the precursor alone, with no sink for its carbon": [0, 0.016, 0.024, 0.17, 0.029, 0.038, 0.12], "Cu from the precursor alone, if its residues can form solids, and its carbon graphite, with no barrier": [0, 0.016, 0.024, 0.17, 0.027, 0.029, 0.026], "atoms from Al(C2H5)3 alone, in one dose after a long exposure of the clean face": [0, 0, 0, 0.1, 0.85, 3.6, 8.0], "still_changing_in_the_last_cycle": "100 to 150 and 200 to 300 °C", "earlier_cycles_that_did_grow_where_the_last_doesn't,_if_ten_or_more": {"100 °C": 16, "125 °C": 22, "150 °C": 24}, "C left in broken ligands by its first dose": [0.032, 0.87, 5.2, 13, 8.6, 3.0, 0.096], "at_200_°C_where_the_cycles_give_no_growth": {"left_on_each_nm2": {"Cu*": 5.5, "Al(iPr-amd)*": 1.8, "CH3C(CH3)N*": 1.5, "N*": 1.2}, "most_limiting_step": "None was confirmed. Making Al(C2H5)2* + iPr-amd* → Al(iPr-amd)(C2H5)2* ten times faster both ways raises the growth a few cycles later from 0.016 to 0.13, the most of 6 tried that pile up no residue, but that gain fades. Over the last 20 of 200 more cycles the mean growth is 0.072 with that haste, and 0.056 without. No other step was followed so long."}}, "rev-vdW-DF2, if every adsorbate crowds every other": {"50 to 100 °C": "no growth of CuAl2, with solid AlN favoured", "125 to 175 °C": "no growth of CuAl2, with solid C favoured", "200 to 225 °C": "no growth of CuAl2, with solid AlN favoured", "250 to 300 °C": "no growth of CuAl2, with solid AlN favoured; the co-reactant by itself, from the clean face, goes on depositing its own metal", "325 to 350 °C": "growth, off the film's composition, with solid AlN favoured; the co-reactant by itself, from the clean face, goes on depositing its own metal", "375 °C": "growth, with solid AlN favoured; the co-reactant by itself, from the clean face, goes on depositing its own metal", "400 °C": "growth, off the film's composition, with solid AlN favoured; the co-reactant by itself, from the clean face, goes on depositing its own metal", "425 °C": "the cycles deposit an excess of the co-reactant's metal, off the film's composition, with solid AlN favoured; a dose converts or removes nearly all of the main solid within reach, so the amounts may depend on that assumed depth; the co-reactant by itself, from the clean face, goes on depositing its own metal", "450 °C": "the cycles deposit an excess of the co-reactant's metal, off the film's composition; a dose converts or removes nearly all of the main solid within reach, so the amounts may depend on that assumed depth; the co-reactant by itself, from the clean face, goes on depositing its own metal", "475 to 500 °C": "unlimited growth, off the film's composition, with solid AlN favoured; a dose converts or removes nearly all of the main solid within reach, so the amounts may depend on that assumed depth; the co-reactant by itself, from the clean face, goes on depositing its own metal", "525 °C": "unlimited growth, off the film's composition, with solid C favoured; the co-reactant by itself, from the clean face, goes on depositing its own metal", "550 to 600 °C": "unlimited growth, off the film's composition, with solid AlN favoured; the co-reactant by itself, from the clean face, goes on depositing its own metal", "625 °C": "unlimited growth, with solid AlN favoured; the co-reactant by itself, from the clean face, goes on depositing its own metal", "650 °C": "unlimited growth, off the film's composition, with solid AlN favoured; the co-reactant by itself, from the clean face, goes on depositing its own metal"}}, "one_simulated_cycle": {"about": "Cycle 100 of rev-vdW-DF2's simulation at 125 °C, on each nm². Only the largest amounts are given.", "doses": [{"dose": "[Cu(iPr-amd)]2", "gases_given_off_less_taken_up": {"[Cu(iPr-amd)]2(g)": -0.21, "C2H4(g)": 0.14, "HiPr-amd(g)": 0.087, "Al(iPr-amd)(C2H5)2(g)": 0.041, "H2(g)": 0.035, "C2H2(g)": 0.019, "C2H6(g)": 0.015}, "left_after_its_purge": {"Cu*": 6.5, "C2H5*": 2.6, "CH3C(CH)N*": 1.2, "H*": 0.45, "Cu(iPr-amd)*": 0.25, "C2H2*": 0.18}, "change_in_solids": {"Cu(s)": 0.27, "Cu3Al(s)": -0.024}}, {"dose": "Al(C2H5)3", "gases_given_off_less_taken_up": {"Al(C2H5)3(g)": -0.31, "Al(iPr-amd)(C2H5)2(g)": 0.27, "C2H4(g)": 0.13, "H2(g)": 0.086, "C2H6(g)": 0.0085}, "left_after_its_purge": {"Cu*": 6.5, "C2H5*": 2.9, "CH3C(CH)N*": 1.2, "H*": 0.43, "C2H2*": 0.18, "CH3CH(CH3)N*": 0.13}, "change_in_solids": {"Cu(s)": 0.14, "Cu3Al(s)": 0.025}}], "atoms_still_piling_up_in_each_cycle": {"C": 0.0052}}, "simulated_window_up_to_400_°C": {"rev-vdW-DF2": "none", "r²SCAN+rVV10": "none", "optB88-vdW": "none", "RPBE": "none", "agreement": "No functional has one.", "rev-vdW-DF2, if every adsorbate crowds every other": "none", "self-limited growth, without the window's other conditions": {"rev-vdW-DF2": "125 °C", "r²SCAN+rVV10": "none", "optB88-vdW": "125 °C", "RPBE": "none"}}}